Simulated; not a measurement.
{"formula": "RbNbB2O6", "space_group": "Pmn2_1", "property": "Raman spectrum", "method": {"name": "harmonic modes at Γ, from force constants, Born charges and Raman tensors by perturbation theory in r²SCAN, with Placzek's formula for a powder's areas at 532 nm and 300 K, off resonance", "program": "The DFT code, with our own scripts for the modes, their symmetries and their areas", "known_error": "In our tests on 40 insulators, half of 110 measured Raman lines were met within 1.4%, and nine in ten within 7%; the line of largest area was the one that is measured strongest in 8 of 10 crystals (whose spectra we took from memory), and no efficiency was set against a measured one."}, "notes": ["Strongest means of largest area. Widths aren't calculated, and a narrow line may stand taller.", "Only a few kinds of bond are examined in naming a mode's motion, so it may also stretch others.", "Wavevectors q are in the reciprocal axes of the conventional cell.", "The remaining notes are on the crystal's structure and ground state.", "In a wide-gap oxide of Ti, V, Nb, Ta, Mo or W, the gap in r²SCAN is typically 0 to 15% below the measured edge of absorption, by our tests."], "caution": "Some of these results are doubtful; see the notes after them.", "values": {"lines_allowed_by_symmetry": 57, "strongest_line_cm-1": 686, "strongest_line_percent_of_area": 47, "strongest_line_efficiency_1e-9_per_cm_per_sr": 620, "total_efficiency_1e-9_per_cm_per_sr": 1300, "lines": [{"frequency_cm-1": 16, "symmetry": "A2", "area_percent_of_strongest": null, "kinetic_energy_and_motion": "O 55%, Rb 30%"}, {"frequency_cm-1": 48, "symmetry": "A1", "area_percent_of_strongest": null, "kinetic_energy_and_motion": "Rb 95%"}, {"frequency_cm-1": 52, "symmetry": "B2", "area_percent_of_strongest": "<1", "kinetic_energy_and_motion": "Rb 71%, Nb 16%"}, {"frequency_cm-1": 71, "symmetry": "A2", "area_percent_of_strongest": "<1", "kinetic_energy_and_motion": "Rb 68%, O 20%"}, {"frequency_cm-1": 72, "symmetry": "B2", "area_percent_of_strongest": 2, "kinetic_energy_and_motion": "Rb 94%"}, {"frequency_cm-1": 75, "symmetry": "B1", "area_percent_of_strongest": "<1", "kinetic_energy_and_motion": "Rb 70%, O 15%"}, {"frequency_cm-1": 78, "symmetry": "A1", "area_percent_of_strongest": "<1", "kinetic_energy_and_motion": "Rb 68%, O 15%"}, {"frequency_cm-1": 107, "symmetry": "A1", "area_percent_of_strongest": "<1", "kinetic_energy_and_motion": "O 59%, Nb 24%"}, {"frequency_cm-1": 120, "symmetry": "B2", "area_percent_of_strongest": 1, "kinetic_energy_and_motion": "O 80%"}, {"frequency_cm-1": 121, "symmetry": "A1", "area_percent_of_strongest": 2, "kinetic_energy_and_motion": "O 49%, Nb 44%"}, {"frequency_cm-1": 156, "symmetry": "A2", "area_percent_of_strongest": "<1", "kinetic_energy_and_motion": "O 86%; turns B₂O₅ groups"}, {"frequency_cm-1": 169, "symmetry": "B1", "area_percent_of_strongest": "<1", "kinetic_energy_and_motion": "O 87%; turns B₂O₅ groups"}, {"frequency_cm-1": 170, "symmetry": "B2", "area_percent_of_strongest": 1, "kinetic_energy_and_motion": "O 65%, Nb 34%"}, {"frequency_cm-1": 179, "symmetry": "A2", "area_percent_of_strongest": 3, "kinetic_energy_and_motion": "O 70%, Nb 28%"}, {"frequency_cm-1": 186, "symmetry": "B1", "area_percent_of_strongest": "<1", "kinetic_energy_and_motion": "O 88%"}, {"frequency_cm-1": 206, "symmetry": "A1", "area_percent_of_strongest": "<1", "kinetic_energy_and_motion": "O 93%"}, {"frequency_cm-1": 206, "symmetry": "B1", "area_percent_of_strongest": "<1", "kinetic_energy_and_motion": "O 96%; bends B₂O₅ groups"}, {"frequency_cm-1": 231, "symmetry": "B2", "area_percent_of_strongest": 2, "kinetic_energy_and_motion": "O 88%"}, {"frequency_cm-1": 241, "symmetry": "A1", "area_percent_of_strongest": 2, "kinetic_energy_and_motion": "O 93%"}, {"frequency_cm-1": 247, "symmetry": "A2", "area_percent_of_strongest": "<1", "kinetic_energy_and_motion": "O 94%; bends B₂O₅ groups"}, {"frequency_cm-1": 252, "symmetry": "B2", "area_percent_of_strongest": "<1", "kinetic_energy_and_motion": "O 65%, Nb 31%"}, {"frequency_cm-1": 277, "symmetry": "A1", "area_percent_of_strongest": 33, "kinetic_energy_and_motion": "O 80%, Nb 19%; turns B₂O₅ groups"}, {"frequency_cm-1": 280, "symmetry": "B2", "area_percent_of_strongest": "<1", "kinetic_energy_and_motion": "O 88%"}, {"frequency_cm-1": 283, "symmetry": "B1", "area_percent_of_strongest": "<1", "kinetic_energy_and_motion": "O 63%, Nb 33%"}, {"frequency_cm-1": 296, "symmetry": "A2", "area_percent_of_strongest": "<1", "kinetic_energy_and_motion": "O 79%, Nb 18%"}, {"frequency_cm-1": 309, "symmetry": "A1", "area_percent_of_strongest": 3, "kinetic_energy_and_motion": "O 64%, Nb 31%"}, {"frequency_cm-1": 326, "symmetry": "B1", "area_percent_of_strongest": 1, "kinetic_energy_and_motion": "O 91%"}, {"frequency_cm-1": 334, "symmetry": "A2", "area_percent_of_strongest": 1, "kinetic_energy_and_motion": "O 69%, Nb 24%"}, {"frequency_cm-1": 345, "symmetry": "A1", "area_percent_of_strongest": 2, "kinetic_energy_and_motion": "O 83%, Nb 17%; bends B₂O₅ groups"}, {"frequency_cm-1": 359, "symmetry": "B2", "area_percent_of_strongest": 1, "kinetic_energy_and_motion": "O 62%, Nb 36%"}, {"frequency_cm-1": 392, "symmetry": "B2", "area_percent_of_strongest": "<1", "kinetic_energy_and_motion": "O 77%, Nb 21%"}, {"frequency_cm-1": 528, "symmetry": "A1", "area_percent_of_strongest": "<1", "kinetic_energy_and_motion": "O 88%; bends B₂O₅ groups"}, {"frequency_cm-1": 529, "symmetry": "B1", "area_percent_of_strongest": "<1", "kinetic_energy_and_motion": "O 68%, B 20%; bends B₂O₅ groups"}, {"frequency_cm-1": 550, "symmetry": "A2", "area_percent_of_strongest": "<1", "kinetic_energy_and_motion": "O 70%, B 24%; bends B₂O₅ groups"}, {"frequency_cm-1": 579, "symmetry": "B2", "area_percent_of_strongest": "<1", "kinetic_energy_and_motion": "O 85%; bends B₂O₅ groups"}, {"frequency_cm-1": 638, "symmetry": "B1", "area_percent_of_strongest": "<1", "kinetic_energy_and_motion": "O 82%, B 18%; bends B₂O₅ groups"}, {"frequency_cm-1": 650, "symmetry": "A2", "area_percent_of_strongest": "<1", "kinetic_energy_and_motion": "O 78%, B 19%; bends B₂O₅ groups"}, {"frequency_cm-1": 671, "symmetry": "B1", "area_percent_of_strongest": "<1", "kinetic_energy_and_motion": "B 84%, O 16%; bends B₂O₅ groups"}, {"frequency_cm-1": 671, "symmetry": "A2", "area_percent_of_strongest": "<1", "kinetic_energy_and_motion": "B 83%, O 17%; bends B₂O₅ groups"}, {"frequency_cm-1": 680, "symmetry": "B2", "area_percent_of_strongest": 12, "kinetic_energy_and_motion": "O 76%, B 17%; stretches Nb–O"}, {"frequency_cm-1": 686, "symmetry": "A1", "area_percent_of_strongest": 100, "kinetic_energy_and_motion": "O 85%; stretches Nb–O"}, {"frequency_cm-1": 694, "symmetry": "A1", "area_percent_of_strongest": 22, "kinetic_energy_and_motion": "B 58%, O 41%; bends B₂O₅ groups"}, {"frequency_cm-1": 700, "symmetry": "B2", "area_percent_of_strongest": "<1", "kinetic_energy_and_motion": "O 51%, B 48%; bends B₂O₅ groups"}, {"frequency_cm-1": 726, "symmetry": "A1", "area_percent_of_strongest": 6, "kinetic_energy_and_motion": "O 79%, B 20%; bends B₂O₅ groups"}, {"frequency_cm-1": 730, "symmetry": "B2", "area_percent_of_strongest": 2, "kinetic_energy_and_motion": "O 75%, B 25%; bends B₂O₅ groups"}, {"frequency_cm-1": 931, "symmetry": "A1", "area_percent_of_strongest": 3, "kinetic_energy_and_motion": "O 78%, B 22%; stretches B–O symmetrically"}, {"frequency_cm-1": 934, "symmetry": "B2", "area_percent_of_strongest": "<1", "kinetic_energy_and_motion": "O 80%, B 17%; stretches B–O symmetrically"}, {"frequency_cm-1": 1065, "symmetry": "A2", "area_percent_of_strongest": "<1", "kinetic_energy_and_motion": "O 93%; stretches B–O symmetrically"}, {"frequency_cm-1": 1076, "symmetry": "B1", "area_percent_of_strongest": "<1", "kinetic_energy_and_motion": "O 97%; stretches B–O symmetrically"}, {"frequency_cm-1": 1197, "symmetry": "B1", "area_percent_of_strongest": 2, "kinetic_energy_and_motion": "B 60%, O 40%; stretches B–O antisymmetrically"}, {"frequency_cm-1": 1201, "symmetry": "A2", "area_percent_of_strongest": "<1", "kinetic_energy_and_motion": "B 59%, O 40%; stretches B–O antisymmetrically"}, {"frequency_cm-1": 1302, "symmetry": "A2", "area_percent_of_strongest": "<1", "kinetic_energy_and_motion": "B 71%, O 29%; stretches B–O antisymmetrically"}, {"frequency_cm-1": 1310, "symmetry": "B1", "area_percent_of_strongest": "<1", "kinetic_energy_and_motion": "B 74%, O 26%; stretches B–O antisymmetrically"}, {"frequency_cm-1": 1323, "symmetry": "A1", "area_percent_of_strongest": "<1", "kinetic_energy_and_motion": "B 77%, O 22%; stretches B–O antisymmetrically"}, {"frequency_cm-1": 1352, "symmetry": "B2", "area_percent_of_strongest": "<1", "kinetic_energy_and_motion": "B 69%, O 31%; stretches B–O symmetrically"}, {"frequency_cm-1": 1363, "symmetry": "A1", "area_percent_of_strongest": 3, "kinetic_energy_and_motion": "B 65%, O 35%; stretches B–O symmetrically"}, {"frequency_cm-1": 1516, "symmetry": "B2", "area_percent_of_strongest": "<1", "kinetic_energy_and_motion": "B 68%, O 32%; stretches B–O antisymmetrically"}], "optical_modes_by_where_symmetry_allows_them": {"Raman": "13A2", "Raman and infrared": "16A1 + 12B1 + 16B2"}, "mean_electronic_permittivity": 3.16}, "structure": {"cell": {"a": 7.482, "b": 3.971, "c": 9.471}, "sites": [["Rb", "2a", 0, 0.0467, 0], ["Nb", "2a", 0, 0.3229, 0.3962], ["B", "4b", 0.1652, 0.5172, 0.6837], ["O", "2a", 0, 0.5483, 0.7515], ["O", "2a", 0, 0.8714, 0.3972], ["O", "4b", 0.1811, 0.3862, 0.5525], ["O", "4b", 0.1906, 0.368, 0.2555]], "relaxed_in": "r²SCAN", "starting_structure": "a calculated one from the Materials Cloud three-dimensional crystals database, as copied in the data set Massive Atomic Diversity"}, "ground_state": {"method": "r²SCAN", "program": "dft", "energy_above_hull_meV_per_atom": 0, "magnetic_order": "none"}, "notes_on_the_results": {"notes": ["Its lines under 50 cm⁻¹ aren't counted among the strongest, in the shares or in the efficiencies. They lie close to the laser's own line, and their areas go nearly as the inverse square of an unsure frequency. As calculated, and in percent of the strongest line above 50 cm⁻¹, those areas are 4 at 16 and under 1 at 48 cm⁻¹.", "In the vibration at 686 cm⁻¹, with the largest move of an atom taken as 0.1 Å, the first-order changes of length include −0.02 to +0.11 Å for Nb–O (1.79 to 2.02 Å long, and changing most at 1.79) and 0.00 to +0.02 Å for Rb–O (2.98 to 3.32 Å long, and changing most at 3.08).", "For the three strongest lines above 50 cm⁻¹, the sites with at least 15% of the kinetic energy are: O2 (75%) in the A1 line at 686 cm⁻¹; O4 (38%), O3 (34%) and Nb (19%) in the A1 line at 277 cm⁻¹; B (58%) in the A1 line at 694 cm⁻¹. An element's sites are numbered in the structure's order.", "The lowest frequency is too near zero to tell whether the crystal would distort, since for such a vibration a real one under 20 cm⁻¹ can't be told from an imaginary one.", "Polar modes are given at their transverse frequencies, with only the Raman area that is scattered within about 15 cm⁻¹ of those. Their longitudinal and oblique waves scatter at other frequencies, up to 1529 cm⁻¹, and are left out of the lines, the total and the shares.", "Its harmonic spectrum, by frozen waves, has a mode of 42i cm⁻¹ at q = (0, 1/2, 0), so the crystal may distort at 0 K, and all of this is for the undistorted structure."]}, "run_times": {"this_property": ["r²SCAN DFPT Γ-point phonons, permittivity and Born charges with their ground state (20 atoms, 36 k-points, further k-points of its own for the field's response): 49 s on 16 vCPUs (AMD EPYC).", "r²SCAN DFPT Raman tensors and χ⁽²⁾ with their ground state (20 atoms, 24 k-points, 96-point k-mesh for the density and further k-points of its own for the field's response): 1.8 min on 16 vCPUs (AMD EPYC).", "Together these used 42 vCPU-minutes."]}}